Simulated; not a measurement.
{"formula": "NaNpO2(CO3)", "space_group": "Pmn2_1", "property": "electronic permittivity and Born charges", "method": {"name": "HSE06 perturbation theory, with the ions held, on the structure from r²SCAN, in its magnetic order", "program": "dft", "known_error": "In our tests of HSE06 on 15 magnetic insulators, beside four in which it gave no value or didn't finish, the electronic permittivity was typically 6% from the measured one, and no crystal's mean error was much over 10%, except in two compounds of Eu, whose values were 20 and 51% too high."}, "notes": ["The indices and the reflectance, at normal incidence, hold well below the gap and above the vibrations, and the polarisability is by Clausius and Mossotti's relation. A single permittivity is a mean over directions, and the single index and the reflectance follow from the mean electronic permittivity. The principal indices are listed lowest first, and the birefringence is their spread.", "Tensors have x along a and y in the plane of a and b, and a Born tensor is that of the atom at its site's listed position, with a row for each direction of the field. An element's sites are numbered in the structure's order.", "The structure's stability wasn't tested in HSE06.", "The values leave out spin–orbit coupling.", "The remaining notes are on the crystal's structure and ground state.", "A partly filled 5f shell has several states in r²SCAN, and a calculation can end in one that is up to 0.1 eV per atom above the lowest, with another gap and another ranking of the magnetic orders.", "The ground state's moments on neptunium are the spins alone, without the orbital moments that spin–orbit coupling brings. The real moments on neptunium, and their order, may be quite different, or they may vanish.", "r²SCAN puts the filled 5f levels of neptunium too high and the empty ones too low, so the real gap may be much wider than r²SCAN's, as it was by 1.5 to 2 eV in our tests of three dioxides.", "r²SCAN can choose the wrong magnetic order, or give one to a crystal that really has none."], "caution": "The crystal's structure or ground state is in some doubt; see the notes after the results.", "structure": {"cell": {"a": 4.89, "b": 4.385, "c": 10.602}, "sites": [["Na", "2a", 0, 0.2786, 0], ["Np", "2a", 0, 0.7662, 0.2551], ["C", "2a", 0, 0.85, 0.7518], ["O", "2a", 0, 0.1387, 0.7801], ["O", "2a", 0, 0.742, 0.4267], ["O", "2a", 0, 0.7802, 0.0819], ["O", "4b", 0.2322, 0.723, 0.7382]], "relaxed_in": "r²SCAN", "starting_structure": "a calculated one from the Materials Project"}, "values": {"electronic_permittivity": 2.66, "refractive_index": 1.63, "principal_refractive_indices": [1.607, 1.615, 1.673], "birefringence": 0.066, "reflectance_below_the_gap": 0.058, "electronic_polarisability_Å3_per_formula_unit": 9.68, "electronic_permittivity_tensor": [[2.8, 0, 0], [0, 2.58, 0], [0, 0, 2.61]], "born_charges_e": [{"site": "Na", "mean": 1.15, "tensor": [[1.07, 0, 0], [0, 1.03, 0.01], [0, 0.02, 1.35]]}, {"site": "Np", "mean": 4.2, "tensor": [[3.96, 0, 0], [0, 3.59, 0.12], [0, -0.11, 5.06]]}, {"site": "C", "mean": 2.36, "tensor": [[3.88, 0, 0], [0, 2.58, 0.61], [0, 0.46, 0.62]]}, {"site": "O1", "mean": -1.61, "tensor": [[-2.25, 0, 0], [0, -2.06, -0.31], [0, -0.24, -0.53]]}, {"site": "O2", "mean": -1.37, "tensor": [[-0.8, 0, 0], [0, -0.62, 0.09], [0, 0.11, -2.7]]}, {"site": "O3", "mean": -1.42, "tensor": [[-0.62, 0, 0], [0, -0.8, -0.07], [0, 0.06, -2.84]]}, {"site": "O4", "mean": -1.65, "tensor": [[-2.62, 0.65, 0.17], [0.62, -1.86, -0.11], [0.08, -0.08, -0.48]]}]}, "ground_state": {"method": "r²SCAN", "program": "dft", "energy_above_hull_meV_per_atom": 0, "magnetic_order": "ferromagnetic", "kind_of_order_is_decided_in_this_method": false}, "notes_on_the_results": {"notes": ["The remaining notes are on the crystal's structure and ground state.", "The magnetic order is undecided, since the lowest states are too close to rank with confidence."]}, "run_times": {"this_property": ["HSE06 single point (16 atoms, 24 k-points, spin-polarised): 3.0 min on 16 vCPUs (AMD EPYC).", "HSE06 DFPT permittivity and Born charges with their ground state (16 atoms, 24 k-points, spin-polarised): 16 min on 32 vCPUs (AMD EPYC).", "Together these used 9.4 vCPU-hours."]}}